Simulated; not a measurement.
{"formula": "MnRuRh6", "space_group": "P4/mmm", "property": "plasma frequency and Fermi velocity", "method": {"name": "r²SCAN", "program": "The DFT code and BoltzTraP2 26.3.1", "known_error": "In our tests on 28 metals, its plasma frequencies missed the measured ones by 13% in the median and were mostly too high, most of all in the magnets Fe and FeSn, at 1.7 and 2.6 times the measured."}, "notes": ["BoltzTraP2 interpolated the bands from 16334 irreducible k-points. The sums over the Fermi surface are at 300 K, without spin–orbit coupling, averaged over magnetic domains. The plasma frequency is Drude's, unscreened. All electrons are taken to have one mean free path λ, which isn't calculated. Correlations that make electrons heavier are left out.", "These are the figures of the magnetic order that is given, and can change much with that order.", "The remaining notes are on the crystal's structure and ground state.", "r²SCAN can give a metal moments that are too large, or that the real one lacks, and can choose the wrong order."], "structure": {"cell": {"a": 5.374, "c": 3.797}, "sites": [["Mn", "1a", 0, 0, 0], ["Ru", "1c", 0.5, 0.5, 0], ["Rh", "2f", 0, 0.5, 0], ["Rh", "4k", 0.2532, 0.2532, 0.5]], "relaxed_in": "r²SCAN", "starting_structure": "a calculated one from the Alexandria database"}, "values": {"plasma_frequency_eV": 4.86, "rms_fermi_velocity_1e5_m_per_s": 3.66, "resistivity_times_mean_free_path_1e-16_ohm_m2": 8.72, "lowest_plasma_frequency_eV": 4.51, "highest_plasma_frequency_eV": 5.02, "resistivity_times_mean_free_path_along_best_axis_1e-16_ohm_m2": 8.49, "resistivity_times_mean_free_path_along_worst_axis_1e-16_ohm_m2": 9.22}, "ground_state": {"method": "r²SCAN", "program": "dft", "energy_above_hull_meV_per_atom": 13, "magnetic_order": "antiferromagnetic"}, "notes_on_the_results": {"notes": ["The plasma frequency is 5.02 eV in the ab plane and 4.51 along c, with a root mean square of 4.86. On their own k-mesh, these sums have 0.92 states per eV and atom at the Fermi level.", "The resistivity times λ is 8.49 × 10⁻¹⁶ Ω m² in the ab plane and 9.22 along c, with a harmonic mean of 8.72."]}, "run_times": {"this_property": ["r²SCAN single point with band energies, 113 runs (16 atoms, 420 k-points, spin-polarised): from 35 s (bands at 70 k-points) to 3.0 min (bands at 292 k-points) on 16 vCPUs, summing to 2.1 h.", "BoltzTraP2, band interpolation and Boltzmann transport, 5 runs (16 atoms, 36 bands): from 6 s (70 irreducible k-points) to 76 s (2,862 irreducible k-points) on 4 vCPUs (AMD EPYC), summing to 2.0 min.", "BoltzTraP2, band interpolation and Boltzmann transport, 2 runs (16 atoms, 36 bands): 3.9 min (7,875 irreducible k-points) and 17 min (16,334 irreducible k-points) on 32 vCPUs.", "Together these used 45 vCPU-hours."]}}